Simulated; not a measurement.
{"formula": "MnSe", "space_group": "Fm-3m", "property": "surface energy and band edges", "of": {"face": "(3 1 1)", "terminations": ["Se, with Mn at 0.82 Å beneath it as cut", "Mn, with Se at 0.82 Å beneath it as cut"]}, "method": {"name": "r²SCAN on a slab", "program": "dft"}, "notes": ["The cut breaks 20.5 Mn–Se (2.71 Å) bonds per nm², for the two new faces together.", "The slab's two sides differ, so its energy and stress are their means, and any pair of numbers is in the order of the terminations.", "The slab is bare and stoichiometric. A learned potential (PET-OMat) chose its cut.", "The remaining notes are on the crystal's structure and ground state.", "A real form can lie above another if it is made at high pressure or temperature. DFT can also misrank two forms, as r²SCAN puts rutile above anatase, and hcp Co above bcc.", "The competing phase MnSe in space group F-43m has its ions in tetrahedra, and isn't the usual form, which is rock salt.", "r²SCAN can choose the wrong magnetic order, or give one to a crystal that really has none."], "caution": "Some of these results are doubtful; see the notes after them.", "structure": {"cell": {"a": 5.423}, "sites": [["Mn", "4a", 0, 0, 0], ["Se", "4b", 0.5, 0.5, 0.5]], "relaxed_in": "r²SCAN", "starting_structure": "a measured one from the Crystallography Open Database", "slab": {"atoms": 28, "thickness_A": 22.9, "surface_cell": {"a": 3.84, "b": 6.63, "gamma": 73.2}}}, "values": {"mean_surface_energy_J_per_m2": null, "ionisation_energy_eV": null, "electron_affinity_eV": null}, "ground_state": {"method": "r²SCAN", "program": "dft", "energy_above_hull_meV_per_atom": 40, "magnetic_order": "antiferromagnetic"}, "notes_on_the_results": {"notes": ["As cut, the slab has an electric field inside, from a polar cut or from charge that passes between its sides, and it wasn't relaxed. Another termination of this face needn't have one. Such a field tilts a slab's levels, and makes its energy depend on its thickness. So its figures are unreliable, and none is given as a value.", "The remaining notes are on the crystal's structure and ground state.", "The crystal lies 40 meV per atom above another structure of this formula, a measured one (COD 1010117) in space group F-43m.", "Without a U, the gap in r²SCAN of a compound with moments on an open d shell can be several times too narrow."], "on_the_method": {"known_error": "None applies, since it gives no value."}}, "run_times": {"this_property": ["The learned potential PET-OMat, first guess at the structure, which DFT may not use (4 atoms): 6 s on 4 vCPUs (Intel Xeon).", "The learned potential PET-OMat, screening and relaxations of candidate slabs, 3 runs (at most 96 atoms): from 28 s (1 face) to 48 s (7 faces) on 16 vCPUs, summing to 1.9 min.", "r²SCAN relaxation in a fixed cell (24 atoms, 15 k-points, spin-polarised, cell with vacuum, 6 steps): 43 s on 4 vCPUs (Intel Xeon 6975P-C).", "r²SCAN single point, 2 runs (spin-polarised): 6 s (4 atoms, 162 k-points) and 52 s (24 atoms, 18 k-points, cell with vacuum) on 4 vCPUs (Intel Xeon).", "r²SCAN relaxation in a fixed cell, 7 runs (spin-polarised, cell with vacuum): from 30 s (32 atoms, 15 k-points, 5 steps) to 2.9 min (56 atoms, 12 k-points, 5 steps) on 16 vCPUs (AMD EPYC), summing to 11 min.", "r²SCAN single point, 13 runs (spin-polarised): from 16 s (36 atoms, 4 k-points, cell with vacuum) to 3.6 min (28 atoms, 135 k-points, cell with vacuum) on 16 vCPUs (AMD EPYC), summing to 13 min.", "r²SCAN single point, 5 runs (spin-polarised): from 8 s (4 atoms, 160 k-points) to 32 s (24 atoms, 8 k-points, cell with vacuum) on 4 vCPUs (AMD EPYC), summing to 89 s.", "r²SCAN single point with band energies, 4 runs (spin-polarised, cell with vacuum): from 49 s (32 atoms, 18 k-points, bands at 26 k-points) to 3.9 min (56 atoms, 12 k-points, bands at 20 k-points) on 16 vCPUs (AMD EPYC), summing to 11 min.", "r²SCAN single point with band energies (4 atoms, 108 k-points, bands at 1 k-point, spin-polarised): 5 s on 4 vCPUs (AMD EPYC).", "HSE06 single point with band energies (4 atoms, 108 k-points, bands at 3 k-points, spin-polarised): 10 s on 16 vCPUs (AMD EPYC).", "HSE06 single point, 4 runs (spin-polarised, cell with vacuum): from 1.7 min (24 atoms, 8 k-points) to 6.1 min (40 atoms, 10 k-points) on 16 vCPUs (AMD EPYC), summing to 12 min.", "Together these used 13 vCPU-hours.", "These runs were for 5 cuts of its faces together."]}}